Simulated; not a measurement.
{"formula": "BaAu2SnSe4", "space_group": "C222_1", "property": "refractive index and optical absorption", "method": {"name": "r²SCAN+rVV10 by independent particles, moved to HSE06's gap, without excitons, local fields, phonons or spin–orbit coupling", "program": "dft", "known_error": "In our tests on 54 crystals with direct gaps over 1.2 eV, it missed the refractive index measured below the gap by 3% on average, while Abbe numbers were about a quarter too high, and absorption near the edge was often only half the measured."}, "notes": ["If p, d or f levels of Au form a band edge, spin–orbit coupling mixes them, which can brighten a weak or forbidden transition, though not one that parity forbids, and can shrink the spread between polarisations.", "The onsets share the error of HSE06's gap. In our tests on 150 semiconductors to which it gave 1 to 4 eV, HSE06 missed the measured gap by 0.3 eV on average, and was up to about 1 eV too narrow in ionic ones.", "Coordinates of k are in the reciprocal axes of the conventional cell."], "caution": "Some of these results are doubtful; see the notes after them.", "structure": {"cell": {"a": 6.977, "b": 11.392, "c": 11.334}, "sites": [["Ba", "4b", 0, 0.2214, 0.25], ["Au", "8c", 0.012, 0.0907, 0.5936], ["Sn", "4a", 0.4893, 0, 0], ["Se", "8c", 0.2081, 0.3185, 0.9999], ["Se", "8c", 0.2221, 0.4871, 0.3144]], "relaxed_in": "r²SCAN+rVV10", "starting_structure": "a guess, made by putting other elements into another crystal's structure, and relaxing or resizing it with learned potentials"}, "values": {"refractive_index_at_long_wavelengths": 2.87, "electronic_permittivity": 8.24, "refractive_index_at_589_nm": 3.45, "refractive_index_at_589_nm_by_polarisation": {"along a": 3.7, "along b": 3.28, "along c": 3.36}, "birefringence_at_long_wavelengths": 0.318, "birefringence_at_589_nm": 0.42, "abbe_number": null, "onset_of_direct_absorption_at_1_per_μm_eV": 1.48, "onset_above_band_gap_eV": 0.1, "onset_of_direct_absorption_at_10_per_μm_eV": 2.28, "direct_absorption_at_589_nm_per_μm": 4.7, "efficiency_of_an_ideal_solar_cell_0.5_μm_thick_by_direct_absorption_percent": 28.1}, "ground_state": {"method": "r²SCAN+rVV10", "program": "dft", "energy_above_hull_meV_per_atom": 0, "magnetic_order": "none"}, "notes_on_the_results": {"notes": ["Every transition is moved up by 0.41 eV, which makes the least direct gap 1.39 eV, as in HSE06. The band gap in HSE06 is 1.37 eV, and without phonons nothing is absorbed between the two.", "The transition across r²SCAN+rVV10's least direct gap, at the zone-boundary point k = (0, 1, 0), is weak: its Kane energy 2|p|²/m is 0.86 eV, as a mean over polarisations (0.00 along a, 0.00 along b and 2.6 along c). The first transition at that point whose mean Kane energy is 1 eV or more lies 1.17 eV higher.", "Some polarisation reaches 1 per μm at 1.40 eV, and at 2.03 eV all of them do, a spread of 0.63 eV. By axis, it is first reached at 2.03 eV along a, 1.94 eV along b and 1.40 eV along c.", "Up to 8 eV, the mean ε₂, smoothed, has a peak of 9.0 at 4.4 eV.", "Light of 589 nm lies above the direct gap, so the index there is the real part of a complex one, which we haven't tested and which can change fast with the wavelength. The mean index rises by 0.2740 from 656 to 486 nm, for an Abbe number of 9.0, which doesn't count, since the crystal absorbs at or near those wavelengths.", "Sunlight (AM1.5G) offers 33.9 mA/cm² above the band gap of 1.37 eV, of which a film 500 nm thick on a mirror, with no reflection at its front, absorbs 28.5. With only the radiative loss of a perfect absorber with that gap, a film's efficiency would be 28.1%.", "Spin–orbit coupling, which is left out, narrows the band gap by 0.05 eV, but hardly changes the least direct one.", "The remaining notes are on the crystal's structure and ground state.", "Learned potentials relaxed some other structures of this formula and put them higher, and DFT didn't calculate them, so one may still be lower.", "At its size, the gap in r²SCAN+rVV10 is typically 20 to 40% too narrow, by our tests, and can be under half the real one."]}, "run_times": {"this_property": ["HSE06 single point with band energies (16 atoms, 32 k-points, bands at 2 k-points): 1.9 min on 16 vCPUs (AMD EPYC).", "r²SCAN+rVV10 single point with independent-particle optics (16 atoms, 81 k-points, 90 empty bands): 30 min on 4 vCPUs (AMD EPYC).", "r²SCAN+rVV10 single point with independent-particle optics (16 atoms, 81 k-points, 1 k-point for the optics, 35 empty bands): 42 s on 16 vCPUs (AMD EPYC).", "Together these used 2.7 vCPU-hours."]}}